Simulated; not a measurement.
{"formula": "BaGa2Se4", "space_group": "I422", "property": "orbital make-up of the electronic states", "method": {"name": "r²SCAN+rVV10, with Löwdin's projections of the states", "program": "our DFT code", "known_error": "In our tests on 61 crystals, our DFT code and VASP agreed within 0.05 eV on a centre and 1 point on a share nine times in ten, but another choice of orbitals often changes a share by 10 to 60% of itself, and typically moves a centre by 0.1 eV, or by 0.3 for an early metal's d and 0.7 for a metal's p."}, "notes": ["Our DFT code projects the states on free atoms' orbitals, made orthogonal by Löwdin's method, and our own script averages over energy, so counts and shares are approximate.", "A shell's centre is the mean energy of the middle 80% of its filled states, over all its element's atoms, and its marks are the means around their 10% and 90% points. Its count includes its share of the bonds, so a formally empty shell has one too.", "Energies are from the valence-band top, and states are counted down to −17 eV. A shell may have gaps between its marks, so its centre is a mean and needn't be a level. Weight in a distant band can pull a mark far out, and the centre too.", "The shares of the highest filled and the lowest empty state are means over any states that are degenerate with them. Those within 0.3 eV can differ, since a flatter band nearby can outweigh that state.", "The rest of the states lies in shells that aren't named, such as most elements' outer s, or in no orbital, as between the atoms. Most metals' empty p shells aren't projected on, so their neighbours' counts and shares take in part of that weight.", "The empty d shell of Ba is projected on for the shares, and not for the counts.", "The d shell of Ba is wide enough to take in part of the neighbours' states, so its weight in the filled states can be too high.", "These states are calculated without spin–orbit coupling, which would split Ba 5p and Se 4p.", "The remaining notes are on the crystal's structure and ground state.", "The gap in r²SCAN+rVV10 is typically 20 to 30% too narrow, by our tests."], "values": {"filled_shells": {"Ba 5p": {"electrons_per_atom": 6.0, "centre_eV": -12.2, "lower_mark_eV": -12.8, "upper_mark_eV": -11.4}, "Ga 4s": {"electrons_per_atom": 1.0, "centre_eV": -6.51, "lower_mark_eV": -13.0, "upper_mark_eV": -4.1}, "Ga 4p": {"electrons_per_atom": 1.7, "centre_eV": null, "lower_mark_eV": null, "upper_mark_eV": -1.3}, "Se 4p": {"electrons_per_atom": 4.7, "centre_eV": -1.69, "lower_mark_eV": -4.6, "upper_mark_eV": -0.4}}, "shares_within_0.3_eV_of_the_valence_band_top_percent": {"Se 4p": 94, "Ga 4p": 2, "Ba 5d": 2, "the rest": 2}, "shares_within_0.3_eV_of_the_conduction_band_bottom_percent": {"Ga 4s": 45, "Se 4p": 29, "Ba 5d": 21, "Ga 4p": 1, "the rest": 4}, "shares_of_the_highest_filled_state_percent": {"Se 4p": 97, "the rest": 2}, "shares_of_the_lowest_empty_state_percent": {"Ga 4s": 47, "Se 4p": 28, "Ba 5d": 22, "the rest": 4}}, "structure": {"cell": {"a": 7.995, "c": 6.242}, "sites": [["Ba", "2a", 0, 0, 0], ["Ga", "4c", 0, 0.5, 0], ["Se", "8j", 0.1636, 0.6636, 0.25]], "relaxed_in": "r²SCAN+rVV10", "starting_structure": "a calculated one from the Open Quantum Materials Database"}, "ground_state": {"method": "r²SCAN+rVV10", "program": "our DFT code", "energy_above_hull_meV_per_atom": 8, "magnetic_order": "none"}, "notes_on_the_results": {"notes": ["Part of Ga 4p lies far down, among the s bands, which pull its lower mark down to −12.6 eV, and can pull its centre too, which comes out at −5.35 eV, so neither is given as a value.", "The highest energy at which Ba 5p holds most of the states is −12.07 eV, with no empty range between that and the next filled states.", "The remaining notes are on the crystal's structure and ground state.", "The crystal lies 8 meV per atom above another structure of this formula, one from the Materials Project in space group Cccm."]}, "run_times": {"this_property": ["Our DFT code, r²SCAN+rVV10 single point with density of states, 2 runs (7 atoms, 5×5×5 k-mesh, 11×11×11 k-mesh for the density of states): 18 to 21 s each on 16 vCPUs (AMD EPYC).", "Of these, the runs added for the analysis of the shells (methods run: r²SCAN+rVV10) used 4.8 vCPU-minutes.", "Of these, the runs added for the analysis of the band edges (methods run: r²SCAN+rVV10) used 5.6 vCPU-minutes.", "A calculation may also rest on runs that weren't added for it."]}}